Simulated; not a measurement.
{"formula": "SrZnNiF6", "space_group": "P-31c", "property": "relaxed structure and formation energy", "method": {"name": "r²SCAN+U (U = 2.4 eV on Ni)", "program": "dft", "known_error": "On oxides and halides with a U in our tests, it missed measured formation enthalpies by 0.03 eV per atom and volumes by 1% on average. Its competing phases and elements may have used any of our builds. Put on one zero, their energies agreed within 0.13 meV per atom in nine of ten, but about one magnetic run in fifty ended in another state."}, "notes": ["A learned potential took the relaxation's first steps, and DFT finished it. No distortion of lower symmetry was looked for, except any that an order of spins or orbitals brings, so the crystal may be unstable against one.", "The hull is built from a list of measured and predicted phases of these elements, in the same method. Most of those were relaxed by a learned potential and then loosely by DFT, which in a few left the potential's cell as it was.", "The energies of the metals with a U, and of O₂, F₂ and Cl₂, each have a shift that is fitted to measured formation enthalpies.", "In our tests on fluorides of Cr and Co, the method favoured the metal's higher valence by about 0.2 eV per metal atom, which bears on the energy above the hull.", "The formation energy is relative to fcc Sr (ferromagnetic in r²SCAN, unlike the real metal; the moments lower that metal by about 8 meV per Sr atom), hcp Zn, Ni's fitted energy and F₂'s fitted energy.", "Our list of phases has no other structure of this formula, so none was compared.", "In our tests on five chlorides and bromides, the gap in r²SCAN with a U was up to 1.5 eV too narrow. We have tested no fluoride, whose gap may be several eV too narrow.", "r²SCAN+U can choose the wrong magnetic order, or give one to a crystal that really has none."], "caution": "Some of these results are doubtful; see the notes after them.", "values": {"formation_energy_eV_per_atom": -3.043, "energy_above_hull_meV_per_atom": 13, "band_gap_eV": 5.37, "gap_is_direct": false, "least_direct_gap_eV": 5.49, "density_g_per_cm3": 4.29, "volume_Å3_per_atom": 14.01, "magnetic_order": "ferromagnetic", "kind_of_order_is_decided_in_this_method": false, "net_moment_μB_per_formula_unit": 2.0, "dimensions_of_bonding": 3, "is_polar": false, "nearest_neighbours_Å": {"Ni–F": 2.01, "Zn–F": 2.03, "Sr–F": 2.44}, "neighbours": {"Sr": "6 F at 2.44 Å [SrF₆ octahedron, angles 86 to 94°]", "Zn": "6 F at 2.03 Å [ZnF₆ octahedron, angles 81 to 94°]", "Ni": "6 F at 2.01 Å [NiF₆ octahedron, angles 83 to 94°]", "F": "1 Ni at 2.01 Å, 1 Zn at 2.03 Å (Ni–F–Zn 98°) and 1 Sr at 2.44 Å"}, "shortest_distances_of_other_pairs_Å": {"Zn–Ni": 3.05}, "lowest_mixture_of_other_formulas": [{"formula": "NiF2", "space_group": "P4_2/mnm", "share_of_atoms": 0.333, "formation_energy_eV_per_atom": -2.309, "structure_is_from": "the Materials Project"}, {"formula": "SrF2", "space_group": "Fm-3m", "share_of_atoms": 0.333, "formation_energy_eV_per_atom": -4.254, "structure_is_from": "the Materials Project"}, {"formula": "ZnF2", "space_group": "P4_2/mnm", "share_of_atoms": 0.333, "formation_energy_eV_per_atom": -2.605, "structure_is_from": "the Materials Project"}], "energy_above_that_mixture_meV_per_atom": 13}, "structure": {"cell": {"a": 5.279, "c": 10.448}, "sites": [["Sr", "2b", 0, 0, 0], ["Zn", "2c", "1/3", "2/3", 0.25], ["Ni", "2d", "2/3", "1/3", 0.25], ["F", "12i", 0.0031, 0.3658, 0.6434]], "relaxed_in": "r²SCAN+U (U = 2.4 eV on Ni)", "before_relaxation": {"source": "a calculated one from the Alexandria database", "space_group": "P-31c", "cell": {"a": 5.368, "c": 10.472}, "sites": [["Sr", "2b", 0, 0, 0], ["Zn", "2c", "1/3", "2/3", 0.25], ["Ni", "2d", "2/3", "1/3", 0.25], ["F", "12i", 0.0053, 0.3669, 0.6427]]}}, "notes_on_the_results": {"notes": ["The lowest orders that were compared lie within 1 meV per magnetic atom of each other, so in this method the crystal would order only below about 10 K, if at all, unless other pairs of spins couple more strongly.", "Through its 6 F, Sr shares corners with 6 Zn and 6 Ni. Through its 6 F, Zn shares edges with 3 Ni, and corners with 6 Sr. Through its 6 F, Ni shares edges with 3 Zn, and corners with 6 Sr.", "The magnetic order is undecided, since the lowest states are too close to rank with confidence.", "The gap depends on the order: in r²SCAN+U and on the same k-points, another state, with opposed spins and no net moment, has a gap that is 0.05 eV wider.", "Occupations of the d shells' natural orbitals, out of 1 for each spin, with U = 2.4 eV on Ni: Ni, majority 1.00 × 5 and minority 1.00 × 3, 0.10 × 2.", "The band gap runs from the top of the valence bands at M in the minority spin to the bottom of the conduction bands at Γ in the other. The least direct gap within one spin lies at Γ."]}, "run_times": {"relaxation_and_ground_state": ["The learned potential PET-OMat, first guess at the structure, which DFT may not use (18 atoms): 8 s on 4 vCPUs (AMD EPYC).", "r²SCAN+U single point, 6 runs (18 atoms): from 10 s (48 k-points, spin-polarised) to 17 s (100 k-points, spin-polarised, light settings) on 4 vCPUs (AMD EPYC), summing to 83 s.", "r²SCAN+U single point, 6 runs (spin-polarised): from 10 s (36 atoms, 24 k-points, light settings) to 21 s (36 atoms, 48 k-points, light settings) on 16 vCPUs (AMD EPYC), summing to 79 s.", "r²SCAN+U relaxation (18 atoms, 48 k-points, spin-polarised, 5 steps): 11 s on 16 vCPUs (AMD EPYC).", "r²SCAN+U single point with band energies, 2 runs (18 atoms, 196 k-points, spin-polarised): 10 s (bands at 10 k-points) and 16 s (bands at 37 k-points) on 16 vCPUs (AMD EPYC).", "Together these used 37 vCPU-minutes."]}}